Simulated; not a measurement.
{"formula": "Ca2RhBi2", "space_group": "C2/m", "property": "orbital make-up of the electronic states", "method": {"name": "r²SCAN+rVV10, with Löwdin's projections of the states", "program": "our DFT code", "known_error": "In our tests on 61 crystals, our DFT code and VASP agreed within 0.05 eV on a centre and 1 point on a share nine times in ten, but another choice of orbitals often changes a share by 10 to 60% of itself, and typically moves a centre by 0.1 eV, or by 0.3 for an early metal's d and 0.7 for a metal's p."}, "notes": ["Our DFT code projects the states on free atoms' orbitals, made orthogonal by Löwdin's method, and our own script averages over energy, so counts and shares are approximate.", "A shell's centre is the mean energy of the middle 80% of its filled states, over all its element's atoms, and its marks are the means around their 10% and 90% points. Its count includes its share of the bonds, so a formally empty shell has one too.", "Energies are from the Fermi level, and states are counted down to −12 eV, or −17 for Bi 6s and Bi 6p. A shell may have gaps between its marks, so its centre is a mean and needn't be a level. Weight in a distant band can pull a mark far out, and the centre too.", "Densities of states are of both spins, and are converged to about 5%, except beside narrow peaks and in dips. Those at the Fermi level are averaged over about 0.1 eV, so beside a steep edge they take in its tail.", "The rest of the states lies in shells that aren't named, such as most elements' outer s, or in no orbital, as between the atoms. Most metals' empty p shells aren't projected on, so their neighbours' counts and shares take in part of that weight.", "The empty d shell of Ca is projected on for the shares, and not for the counts.", "The d shell of Ca is wide enough to take in part of the neighbours' states, so its weight at the Fermi level can be too high.", "These states are calculated without spin–orbit coupling, which would split Bi 6p."], "structure": {"cell": {"a": 11.235, "b": 4.655, "c": 11.372, "beta": 116.59}, "sites": [["Ca", "4i", 0.0033, 0, 0.3368], ["Ca", "4i", 0.1813, 0, 0.1221], ["Rh", "4i", 0.2807, 0, 0.6599], ["Bi", "4i", 0.3398, 0, 0.4435], ["Bi", "4i", 0.4754, 0, 0.1273]], "relaxed_in": "r²SCAN+rVV10", "starting_structure": "a calculated one from the Alexandria database"}, "values": {"filled_shells": {"Rh 4d": {"electrons_per_atom": 8.7, "centre_eV": -2.13, "lower_mark_eV": -3.7, "upper_mark_eV": -0.9}, "Bi 6s": {"electrons_per_atom": 1.8, "centre_eV": -11.34, "lower_mark_eV": -12.2, "upper_mark_eV": -8.2}, "Bi 6p": {"electrons_per_atom": 4.0, "centre_eV": -2.99, "lower_mark_eV": -4.7, "upper_mark_eV": -0.9}}, "states_at_the_fermi_level_per_eV_per_atom": 0.58, "mean_states_per_eV_per_atom_in_ranges_from_the_fermi_level": {"−1.5 to 0 eV": 0.59, "−0.3 to 0 eV": 0.49, "0 to 0.3 eV": 0.55, "0 to 1.5 eV": 0.44}, "shares_at_the_fermi_level_percent": {"Bi 6p": 36, "Rh 4d": 29, "Ca 3d": 24, "Bi 6s": 3, "the rest": 9}, "states_at_the_fermi_level_per_eV_per_atom_of_its_element": {"Ca 3d": 0.35, "Rh 4d": 0.83, "Bi 6s": 0.038, "Bi 6p": 0.51}}, "ground_state": {"method": "r²SCAN+rVV10", "program": "our DFT code", "energy_above_hull_meV_per_atom": 71, "magnetic_order": "none"}, "notes_on_the_results": {"notes": ["Within 1.5 eV of the Fermi level the density of states, per eV and atom and averaged over about 0.1 eV, is highest (1.31) at the lower end of that range. Within 1.5 eV of the Fermi level it is lowest (0.35) at +1.30 eV."]}, "run_times": {"this_property": ["Our DFT code, r²SCAN+rVV10 single point with density of states, 2 runs (10 atoms, 9×9×9 k-mesh, 16×16×16 k-mesh for the density of states): 1.9 to 2.2 min each on 16 vCPUs (AMD EPYC).", "Of these, the runs added for the analysis of the shells (methods run: r²SCAN+rVV10) used 35 vCPU-minutes.", "Of these, the runs added for the analysis of the Fermi level (methods run: r²SCAN+rVV10) used 31 vCPU-minutes.", "A calculation may also rest on runs that weren't added for it."]}}